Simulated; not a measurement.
{"formula": "FeSiB", "space_group": "C2/m", "property": "relaxed structure and formation energy", "method": {"name": "r²SCAN", "program": "dft", "known_error": "On magnetic metals in our tests, it missed measured formation enthalpies by 0.08 eV per atom and volumes by 2% on average. Its competing phases and elements may have used one too. Put on one zero, their energies agreed within 0.13 meV per atom in nine of ten, but about one magnetic run in fifty ended in another state."}, "notes": ["A learned potential took the relaxation's first steps, and DFT finished it. No distortion of lower symmetry was looked for, except any that an order of spins or orbitals brings, so the crystal may be unstable against one.", "The hull is built from a list of measured and predicted phases of these elements, in the same method. Most of those were relaxed by a learned potential and then loosely by DFT, which in a few left the potential's cell as it was.", "In our tests the cohesive energies of 22 transition metals missed by 0.4 eV per atom on average, and a compound carries its elements' errors in proportion.", "The states at the Fermi level are averaged over about 0.1 eV.", "Our list of phases has no other structure of this formula, so none was compared.", "r²SCAN puts the magnetic metals Cr, Fe and Co too low in energy beside many of their compounds, so one that has been made can seem unstable, most of all where that element is among its competing phases. In our tests, the formation energies of CoSb, Co₂P, Zr₂Co, HfCo₂, FeGe, FeSi and Cr₃Si lay about 0.1 to 0.2 eV per atom above measured ones, but those of Pt's alloys with Cr or Fe (CrPt₃, FePt, FePt₃ and Fe₃Pt) lay about as far below.", "r²SCAN can give a metal moments that are too large, or that the real one lacks, and can choose the wrong order."], "values": {"formation_energy_eV_per_atom": -0.173, "energy_above_hull_meV_per_atom": 58, "cohesive_energy_eV_per_atom": 5.35, "band_gap_eV": 0.0, "states_at_fermi_level_per_eV_per_atom": 0.09, "unenhanced_sommerfeld_coefficient_mJ_per_K2_per_mol_of_atoms": 0.22, "density_g_per_cm3": 5.25, "volume_Å3_per_atom": 9.99, "magnetic_order": "antiferromagnetic", "kind_of_order_is_decided_in_this_method": true, "net_moment_μB_per_formula_unit": 0.0, "dimensions_of_bonding": 3, "is_polar": false, "nearest_neighbours_Å": {"B–B": 1.78, "Fe–B": 2.02, "Si–B": 2.13}, "neighbours": {"Fe": "4 B (1 at 2.02, 1 at 2.12 and 2 at 2.15 Å), 4 Si (1 at 2.32, 2 at 2.34 and 1 at 2.38 Å) and 2 Fe at 2.58 Å", "Si": "2 B at 2.13 Å, 4 Fe (1 at 2.32, 2 at 2.34 and 1 at 2.38 Å) and 3 Si (1 at 2.51 and 2 at 2.57 Å)", "B": "1 B at 1.78 Å, 4 Fe (1 at 2.02, 1 at 2.12 and 2 at 2.15 Å) and 2 Si at 2.13 Å"}, "lowest_mixture_of_other_formulas": [{"formula": "FeSi2", "space_group": "Cmce", "share_of_atoms": 0.429, "formation_energy_eV_per_atom": -0.284, "structure_is_from": "the Materials Project"}, {"formula": "FeB", "space_group": "Cmcm", "share_of_atoms": 0.381, "formation_energy_eV_per_atom": -0.265, "structure_is_from": "the Materials Project"}, {"formula": "SiB3", "space_group": "Imma", "share_of_atoms": 0.191, "formation_energy_eV_per_atom": -0.043, "structure_is_from": "the Materials Project"}], "energy_above_that_mixture_meV_per_atom": 58}, "structure": {"cell": {"a": 7.061, "b": 3.176, "c": 5.625, "beta": 108.1}, "sites": [["Fe", "4i", 0.2298, 0, 0.3133], ["Si", "4i", 0.1142, 0, 0.8685], ["B", "4i", 0.4597, 0, 0.6346]], "relaxed_in": "r²SCAN", "before_relaxation": {"source": "a calculated one from the Alexandria database", "space_group": "C2/m", "cell": {"a": 7.117, "b": 3.139, "c": 5.7, "beta": 108.44}, "sites": [["Fe", "4i", 0.2296, 0, 0.3104], ["Si", "4i", 0.1133, 0, 0.87], ["B", "4i", 0.4589, 0, 0.6322]]}}, "notes_on_the_results": {"notes": ["The formation energy is relative to ferromagnetic bcc Fe, diamond Si and α-rhombohedral B.", "It has no gap, as the valence and conduction bands overlap, by at least 0.23 eV."]}, "run_times": {"relaxation_and_ground_state": ["The learned potential PET-OMat, first guess at the structure, which DFT may not use (6 atoms): 9 s on 4 vCPUs (Intel Xeon).", "r²SCAN single point, 10 runs: from 7 s (6 atoms, 180 k-points, spin-polarised) to 39 s (12 atoms, 875 k-points, spin-polarised) on 4 vCPUs, summing to 2.4 min.", "r²SCAN single point, 14 runs (12 atoms, spin-polarised): from 6 s (288 k-points, light settings) to 24 s (875 k-points) on 16 vCPUs (AMD EPYC), summing to 2.0 min.", "r²SCAN relaxation, 2 runs (spin-polarised): 39 s (12 atoms, 400 k-points, 6 steps) and 47 s (6 atoms, 720 k-points, 7 steps) on 4 vCPUs (Intel Xeon).", "r²SCAN relaxation, 3 runs (12 atoms, spin-polarised): from 17 s (288 k-points, 8 steps) to 23 s (875 k-points, 5 steps) on 16 vCPUs (AMD EPYC), summing to 58 s.", "r²SCAN relaxation (12 atoms, 875 k-points, spin-polarised, 5 steps): 4 s on one H100 GPU.", "r²SCAN single point with band energies, 3 runs (12 atoms, 875 k-points, spin-polarised): from 12 s (bands at 35 k-points) to 29 s (bands at 482 k-points) on 16 vCPUs (AMD EPYC), summing to 55 s.", "Together these used 78 vCPU-minutes and 4 s of an H100."]}}